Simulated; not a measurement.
{"formula": "MgPdCuGa", "space_group": "F-43m", "property": "relaxed structure and formation energy", "method": {"name": "r²SCAN", "program": "dft", "known_error": "On alloys and other crystals with few anions or none in our tests, it missed measured formation enthalpies by 0.05 eV per atom and volumes by 1.5% on average. Its competing phases and elements may have used any of our builds. Put on one zero, their energies agreed within 0.13 meV per atom in nine of ten, but about one magnetic run in fifty ended in another state."}, "notes": ["A learned potential took the relaxation's first steps, and DFT finished it. No distortion of lower symmetry was looked for, except any that an order of spins or orbitals brings, so the crystal may be unstable against one.", "The hull is built from a list of measured and predicted phases of these elements, in the same method. Most of those were relaxed by a learned potential and then loosely by DFT, which in a few left the potential's cell as it was.", "In our tests the cohesive energies of 22 transition metals missed by 0.4 eV per atom on average, and a compound carries its elements' errors in proportion.", "The states at the Fermi level are averaged over about 0.1 eV.", "Our list of phases has no other structure of this formula, so none was compared."], "structure": {"cell": {"a": 6.132}, "sites": [["Mg", "4a", 0, 0, 0], ["Pd", "4c", 0.25, 0.25, 0.25], ["Cu", "4d", 0.75, 0.75, 0.75], ["Ga", "4b", 0.5, 0.5, 0.5]], "relaxed_in": "r²SCAN", "before_relaxation": {"source": "a calculated one from the Open Quantum Materials Database", "space_group": "F-43m", "cell": {"a": 6.194}, "sites": [["Mg", "4a", 0, 0, 0], ["Pd", "4c", 0.25, 0.25, 0.25], ["Cu", "4d", 0.75, 0.75, 0.75], ["Ga", "4b", 0.5, 0.5, 0.5]]}}, "values": {"formation_energy_eV_per_atom": -0.422, "energy_above_hull_meV_per_atom": 43, "cohesive_energy_eV_per_atom": 3.56, "band_gap_eV": 0.0, "states_at_fermi_level_per_eV_per_atom": 0.29, "unenhanced_sommerfeld_coefficient_mJ_per_K2_per_mol_of_atoms": 0.68, "density_g_per_cm3": 7.61, "volume_Å3_per_atom": 14.41, "magnetic_order": "none", "dimensions_of_bonding": 3, "is_polar": false, "nearest_neighbours_Å": {"Mg–Cu": 2.66, "Mg–Pd": 2.66, "Pd–Ga": 2.66}, "neighbours": {"Mg": "4 Pd at 2.66 Å, 4 Cu at 2.66 Å and 6 Ga at 3.07 Å", "Pd": "4 Ga at 2.66 Å, 4 Mg at 2.66 Å and 6 Cu at 3.07 Å", "Cu": "4 Mg at 2.66 Å, 4 Ga at 2.66 Å and 6 Pd at 3.07 Å", "Ga": "4 Pd at 2.66 Å, 4 Cu at 2.66 Å and 6 Mg at 3.07 Å"}, "lowest_mixture_of_other_formulas": [{"formula": "Mg2Cu3Ga", "space_group": "P6_3/mmc", "share_of_atoms": 0.5, "formation_energy_eV_per_atom": -0.238, "structure_is_from": "Alexandria"}, {"formula": "MgPd2Ga", "space_group": "Fm-3m", "share_of_atoms": 0.333, "formation_energy_eV_per_atom": -0.71, "structure_is_from": "the Materials Project"}, {"formula": "PdGa", "space_group": "P2_13", "share_of_atoms": 0.167, "formation_energy_eV_per_atom": -0.656, "structure_is_from": "the Materials Project"}], "energy_above_that_mixture_meV_per_atom": 43}, "notes_on_the_results": {"notes": ["The formation energy is relative to hcp Mg, fcc Pd (ferromagnetic in r²SCAN, unlike the real metal; the moments lower that metal by about 10 meV per Pd atom), fcc Cu and α-Ga.", "No lower state came from starting with parallel spins."]}, "run_times": {"relaxation_and_ground_state": ["The learned potential PET-MAD, first guess at the structure, which DFT may not use (4 atoms): 10 s on 4 vCPUs (Intel Xeon).", "r²SCAN single point, 4 runs (4 atoms): from 5 s (8×8×8 k-mesh, light settings) to 7 s (8×8×8 k-mesh, spin-polarised, light settings) on 4 vCPUs, summing to 25 s.", "r²SCAN relaxation, 2 runs (4 atoms): 9 s (9×9×9 k-mesh, 3 steps) and 14 s (15×15×15 k-mesh, 4 steps) on 4 vCPUs (AMD EPYC).", "r²SCAN single point with band energies (4 atoms, 9×9×9 k-mesh, bands at 132 k-points): 9 s on 4 vCPUs (AMD EPYC).", "Together these used 4.5 vCPU-minutes."]}}